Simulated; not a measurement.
{"formula": "Sr3Si4", "space_group": "P4_2/mnm", "property": "Bader charges", "method": {"name": "r²SCAN, with Bader's analysis of the density", "program": "our DFT code", "known_error": "In our tests on over 100 crystals, our DFT code's and VASP's mean charges of an element differed by 0.01 e in the median, and by about 0.3 e at most, in perchlorates, where our DFT code's match a calculation with all the electrons."}, "notes": ["Sites are numbered by element in the order of the structure's list, and are given only where an element's atoms differ by 0.05 e or more.", "A Bader charge is not an oxidation state: in a salt it's usually smaller, and in an alloy it also counts how the atoms share the space.", "Our own script averages the atoms' charges, and gives any maximum of the density on a bond between two like atoms of a non-metal or metalloid to those atoms."], "caution": "The crystal's structure or ground state is in some doubt; see the notes after the results.", "values": {"mean_charges_e": {"Sr": 1.36, "Si": -1.02}, "charges_of_unlike_sites_e": {"Sr1": 1.36, "Sr2": 1.33, "Sr3": 1.39, "Si1": -0.8, "Si2": -1.23}, "mean_basin_volumes_Å3": {"Sr": 21.0, "Si": 31.7}}, "structure": {"cell": {"a": 8.186, "c": 11.334}, "sites": [["Sr", "4d", 0, 0.5, 0.25], ["Sr", "4e", 0, 0, 0.1692], ["Sr", "4f", 0.3356, 0.3356, 0], ["Si", "8i", 0.092, 0.7001, 0], ["Si", "8j", 0.1999, 0.1999, 0.3494]], "relaxed_in": "r²SCAN", "starting_structure": "a guess, made by putting other elements into another crystal's structure, and relaxing or resizing it with learned potentials"}, "ground_state": {"method": "r²SCAN", "program": "our DFT code", "energy_above_hull_meV_per_atom": 20, "magnetic_order": "none"}, "notes_on_the_results": {"notes": ["The remaining notes are on the crystal's structure and ground state.", "Another structure of this formula, one from Alexandria in space group Immm, lies 6 meV per atom below the crystal.", "In r²SCAN, a gap as narrow as this crystal's is often half the real one, or less."]}, "run_times": {"this_property": ["Our DFT code, r²SCAN single point with Bader charges (28 atoms, 64 k-points): 21 s on 16 vCPUs (Intel Xeon)."]}}